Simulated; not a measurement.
{"formula": "SmPdAl", "space_group": "Pnma", "property": "relaxed structure and formation energy", "method": {"name": "r²SCAN", "program": "our DFT code", "known_error": "On compounds of trivalent lanthanides with 4f in the core in our tests, it missed measured volumes by 1.5% and five formation enthalpies by 0.1 eV per atom on average. Its competing phases and elements may have used one too. Put on one zero, their energies agreed within 0.13 meV per atom in nine of ten, but about one magnetic run in fifty ended in another state."}, "notes": ["A learned potential took the relaxation's first steps, and DFT finished it. No distortion of lower symmetry was looked for, except any that an order of spins or orbitals brings, so the crystal may be unstable against one.", "The hull is built from a list of measured and predicted phases of these elements, in the same method. Most of those were relaxed by a learned potential and then loosely by DFT, which in a few left the potential's cell as it was.", "The states at the Fermi level are averaged over about 0.1 eV.", "Sm is calculated as trivalent, with its 4f electrons held in the core, so their moment and levels are left out. Its PAW file is pslibrary's, regenerated with an added f projector that was set by agreement with VASP.", "Holding 4f in the core leaves false steps in formation energy from one lanthanide to the next. The energy above the hull mostly cancels these steps. A frozen 4f shell overstates the lanthanides' contraction. In our r²SCAN tests against measured cells, insulators' volumes were typically 2% too large with Pr or Nd and 1 to 2% too small with Dy to Tm, against 0.5% too large with Y, La or Lu."], "caution": "Some of these results are doubtful; see the notes after them.", "values": {"formation_energy_eV_per_atom": -0.886, "energy_above_hull_meV_per_atom": 0, "band_gap_eV": 0.0, "states_at_fermi_level_per_eV_per_atom": 0.47, "unenhanced_sommerfeld_coefficient_mJ_per_K2_per_mol_of_atoms": 1.1, "density_g_per_cm3": 7.65, "volume_Å3_per_atom": 20.52, "magnetic_order_without_4f_moments": "none", "dimensions_of_bonding": 3, "is_polar": false, "nearest_neighbours_Å": {"Pd–Al": 2.59, "Sm–Pd": 2.86}, "neighbours": {"Sm": "5 Pd (1 at 2.86, 2 at 3.04 and 2 at 3.20 Å), 6 Al at 3.08 to 3.36 Å and 4 Sm (2 at 3.60 and 2 at 3.69 Å)", "Pd": "4 Al (1 at 2.59, 1 at 2.66 and 2 at 2.72 Å) and 5 Sm (1 at 2.86, 2 at 3.04 and 2 at 3.20 Å)", "Al": "4 Pd (1 at 2.59, 1 at 2.66 and 2 at 2.72 Å), 6 Sm at 3.08 to 3.36 Å and 2 Al at 3.16 Å [distorted cuboctahedron]"}, "lowest_mixture_of_other_formulas": [{"formula": "Sm2Pd2Al", "space_group": "Immm", "share_of_atoms": 0.556, "formation_energy_eV_per_atom": -0.864, "structure_is_by_analogy": true}, {"formula": "SmPdAl2", "space_group": "Cmcm", "share_of_atoms": 0.444, "formation_energy_eV_per_atom": -0.81, "structure_is_by_analogy": true}], "energy_above_that_mixture_meV_per_atom": -46}, "structure": {"cell": {"a": 7.039, "b": 4.503, "c": 7.77}, "sites": [["Sm", "4c", 0.0375, 0.25, 0.1777], ["Pd", "4c", 0.2781, 0.25, 0.8818], ["Al", "4c", 0.1407, 0.25, 0.5636]], "relaxed_in": "r²SCAN", "before_relaxation": {"source": "a calculated one from the Materials Project", "space_group": "Pnma", "cell": {"a": 7.04, "b": 4.507, "c": 7.781}, "sites": [["Sm", "4c", 0.0365, 0.25, 0.1779], ["Pd", "4c", 0.2781, 0.25, 0.8818], ["Al", "4c", 0.1407, 0.25, 0.5635]]}}, "notes_on_the_results": {"notes": ["The formation energy is relative to rhombohedral Sm, fcc Pd (ferromagnetic in r²SCAN, unlike the real metal; the moments lower it by about 10 meV per atom) and fcc Al.", "Learned potentials relaxed some other structures of this formula and put them higher, and DFT didn't calculate them, so one may still be lower. The nearest is in space group P-62m, and is estimated to lie about 10 meV per atom higher.", "The relaxed crystal is itself among the listed phases, one from the Materials Project, and the Materials Project or the COD lists a sample in its space group.", "No lower state came from starting with parallel or opposed spins."]}, "run_times": {"relaxation_and_ground_state": ["Our DFT code, r²SCAN single point, 7 runs (12 atoms): from 16 s (144 k-points, light settings) to 54 s (144 k-points, spin-polarised, light settings) on 4 vCPUs (AMD EPYC), summing to 4.0 min.", "Our DFT code, r²SCAN single point, 4 runs: from 11 s (12 atoms, 400 k-points) to 21 s (24 atoms, 72 k-points, spin-polarised, light settings) on 16 vCPUs (AMD EPYC), summing to 65 s.", "Our DFT code, r²SCAN relaxation (12 atoms, 168 k-points, 5 steps): 10 s on 16 vCPUs (AMD EPYC).", "Our DFT code, r²SCAN single point with band energies (12 atoms, 200 k-points, bands at 176 k-points): 13 s on 16 vCPUs (AMD EPYC).", "Together these used 39 vCPU-minutes."]}}